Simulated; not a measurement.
{"film": "amorphous In–Ga–Zn oxide (In:Ga:Zn = 1:1:4)", "defect": "one added H", "method": "Plane-wave PAW DFT in VASP 6.6.1, with the potentials In_d, Ga_d_GW, Zn, O and H, at 450 eV, in a periodic amorphous cell of about 72 metal atoms, made self-consistent at the one k-point (¼, ¼, ¼). Each run begins with a rough one in PBEsol, which in a charged cell gives a BRMIX warning, as it starts from neutral atoms. Every run is a single point at a structure that r²SCAN relaxed in our DFT code, in a cell that a learned potential had quenched. A defect's structure is a minimum from a search about one site. It needn't be the lowest there, nor its charge the stable one. The cell has one defect for about 100 O, and a uniform background cancels any charge. Its O are matched to the perfect film's by the least movement, which also names any vacant site, and a distance from the defect is from the nearest of that site and its H. r²SCAN and LAK are meta-GGAs, and HSE06 is a screened hybrid. A shift is a core electron's binding energy, as XPS sees it, less its element's mean in the perfect cell. An initial-state shift has no hole, and is that of the depth of r²SCAN's 1s level, for the metals too. A shift with the hole comes from the cost in total energy of taking an electron from one atom's O 1s, In 3d, Ga 2p or Zn 2p shell and out of the cell, while the valence electrons relax, without spin, and the atoms and the other core electrons are held. That cost less the 1s level's depth is set against its mean over eight O, or two atoms of that metal, drawn at random from the perfect cell, and the difference is added to the initial-state shift. A defect's cell is aligned with the perfect one on the levels of the half of the atoms that lie furthest from the defect. The atoms described are any hydroxyl's O, the nearest metal to any H on metal and, where electrons are trapped, the nearby metal or pair of metals whose spheres gain most s electrons in r²SCAN. Beside an H, those must also match the metals that hold the electrons in our DFT code. If that leaves no O or no metal, the most changed one is added, which is that within 4 Å whose 1s level the defect moves most, up or down. In, Ga and Zn count as bonded to O within 2.65, 2.35 and 2.5 Å, and to H within 2.45, 2.2 and 2.25, and H to O within 1.3.", "film's_making": "The film is modelled by 6 cubic, periodic and stoichiometric cells of 156 atoms, with no surface and no hydrogen of their own. A learned potential cooled each from a melt, at 10 K/ps from 1,900 to 700 K, at no pressure. 2 more of this film's cells were dropped for beginning to crystallise. r²SCAN relaxed the cells to zero pressure, though a cube keeps a shear stress of about 1 GPa, and aged them: it put a vacancy (neutral, and +2) or a proton at each O, or a hydride beside each metal atom, relaxed, undid that and relaxed again, and kept any form that was over 0.04 eV lower with no O–O or metal–metal bond. A wider search can still find lower ones. A sputtered or ALD film isn't made so, and its structure may differ.", "known_errors": "An initial-state shift can have the wrong sign beside a defect: in our first 450 or so defects, r²SCAN's hole added 0.4 to 1.0 eV at a hydroxyl, and took 0.3 to 1.0 eV from a metal with trapped electrons, 0.2 ± 0.1 from a hydride's metal and 0.1 ± 0.2 from an O beside a vacancy. Beside a charged defect that was alone, with no free carriers, the shifts would be roughly 0.2 eV higher for each positive charge and lower for each negative one, which can be 100% of them, and that isn't added. The few drawn atoms leave the zero of the shifts with a hole unsure by about 0.04 eV, or 8% of a shift of 0.5 eV. In five defects' cells, a cutoff of 600 eV or four k-points moved r²SCAN's shifts by at most 0.01 eV, or 2% of their mean size. Between gases, such shifts were within about 5% of those of PySCF with all electrons, though each metal had only two or three gases. No larger cell was tried, and no second code has repeated a film.", "lab_check": "Against hydroxyls' measured O 1s shifts in eight crystalline hydroxides and oxyhydroxides, r²SCAN's were 14% (0.16 eV) off on average, mostly too small, which passes our bar of 25%. LAK's and HSE06's were 12% off. In amorphous InGaZnO₄, ZnGa₂O₄ and ZnAl₂O₄, seven separations of O 1s from a metal's line, less the same in that metal's own oxide, were 92% (0.23 eV) off in r²SCAN, which misses that bar, though the sources themselves scatter by 0.1 to 0.3 eV. The shifts of metal–metal bonds in GaSe and InSe had the right sign and were 33% too small, but are too few for a test. No shift at a vacancy or a hydride was checked.", "series": "XPS shifts: added H atoms in amorphous In–Ga–Zn oxide (In:Ga:Zn = 1:1:4)", "cell": {"name": "cell 4, site 130", "atoms_with_no_defect": "In12 Ga12 Zn48 O84", "side_Å": 12.52, "film's_density_g/cm³": 5.7}, "charge": "−1", "hydrogen_is": "a hydroxyl", "atoms_within_4_Å_of_the_defect_or_described_below,_by_their_numbers_in_this_cell,_xyz_in_Å": "H 156: 0.00 0.00 0.00; O 84: -0.95 0.09 -0.18; O 88: 1.15 -1.53 -1.18; Ga 23: -2.02 -1.35 0.54; Zn 37: -2.00 1.45 0.96; In 4: -0.79 -1.44 -2.24; O 97: -1.42 -2.66 -0.60; O 130: -1.32 1.43 2.68; O 126: -1.54 -1.94 2.21; Ga 18: 2.45 -0.76 -2.24; O 85: -3.43 -0.15 0.79; O 113: 3.37 0.79 0.75; O 149: -0.62 0.27 -3.49; Zn 29: 2.64 0.10 2.47; O 106: -0.49 3.11 -1.80; Zn 34: 0.49 1.87 -3.08; O 116: 0.83 -0.35 3.55; O 118: 2.15 0.95 -2.81; Zn 27: -0.02 -3.15 2.16; Ga 22: 1.78 -3.29 -0.91; O 82: -3.06 -1.18 -2.12; In 2: -1.33 -0.39 3.72; In 3: 0.92 4.09 -0.52; In 6: 2.98 2.79 0.80", "about_this_form": ["A wider search in r²SCAN has since found a lower form at this site and charge.", "Its H is bonded as at charge +1, and metals nearby trap the two further electrons. Except in Ga-rich films with no In, such forms nearly always lie over their site's form at +1 in HSE06, even with the Fermi level at the conduction edge.", "The film doesn't go back once this defect is undone, so its changes include a lasting rearrangement."], "atoms": [{"line": "O 1s of atom 84", "is": "a hydroxyl's O", "neighbours_(and_how_many_O_each_metal_has)": "Ga at 1.94 Å (4 O), Zn at 2.06 Å (4 O), In at 2.57 Å (6 O); H at 0.970 Å", "from_the_defect_Å": 0.97, "in_the_perfect_film": "Ga at 1.83 Å (4 O), Zn at 1.93 Å (4 O), In at 2.22 Å (6 O)", "moved_from_there_Å": 0.29, "initial-state_shift_in_r²SCAN_eV": 1.39, "of_which_the_change_from_the_perfect_film_eV": 1.84, "shift_with_the_hole_eV": {"r²SCAN": 2.29, "LAK": 2.43, "HSE06": 2.37}}, {"line": "In 3d of atom 3", "is": "a metal with a share of the trapped electrons", "neighbours": "O at 2.08, 2.12 and 2.15 Å; nearest metal In at 2.77 Å", "from_the_defect_Å": 4.23, "in_the_perfect_film": "O at 2.06, 2.07, 2.08, 2.08 and 2.53 Å; nearest metal Zn at 3.00 Å", "moved_from_there_Å": 0.71, "s_electrons_gained_in_r²SCAN": 0.13, "initial-state_shift_in_r²SCAN_eV": -0.01, "of_which_the_change_from_the_perfect_film_eV": 0.35, "shift_with_the_hole_eV": {"r²SCAN": -0.45, "LAK": -0.51, "HSE06": -0.47}}, {"line": "In 3d of atom 6", "is": "a metal with a share of the trapped electrons", "neighbours": "O at 2.04, 2.17, 2.28 and 2.33 Å; nearest metal In at 2.77 Å", "from_the_defect_Å": 4.16, "in_the_perfect_film": "O at 2.08, 2.13, 2.13, 2.17 and 2.37 Å; nearest metal Zn at 3.03 Å", "moved_from_there_Å": 0.38, "s_electrons_gained_in_r²SCAN": 0.1, "initial-state_shift_in_r²SCAN_eV": -0.24, "of_which_the_change_from_the_perfect_film_eV": -0.38, "shift_with_the_hole_eV": {"r²SCAN": -0.67, "LAK": -0.74, "HSE06": -0.73}}], "other_atoms_within_4_Å": {"columns": "the atom (and its neighbours), its distance from the defect in Å, its initial-state shift in r²SCAN, and the change in that from the perfect film, in eV", "rows": ["O 88 (InGa2) 2.24 0.28 0.39", "Ga 23 (4 O) 2.49 0.97 0.89", "Zn 37 (4 O) 2.65 0.36 0.55", "In 4 (6 O) 2.77 0.51 0.48", "O 97 (In2GaZn) 3.07 0.36 0.55", "O 130 (InZn2) 3.31 -0.48 0.07", "O 126 (InGaZn2) 3.32 0.91 0.17", "Ga 18 (4 O) 3.41 -0.45 0.08", "O 85 (InGaZn2, was InGaZn) 3.53 0.98 0.87", "O 113 (In2Zn, was In2Zn2) 3.54 -1.10 -1.02", "O 149 (In2Zn2) 3.56 0.25 0.14", "Zn 29 (5 O, was 4 O) 3.61 -0.68 -0.98", "O 106 (InZn3) 3.62 -0.07 0.23", "Zn 34 (4 O) 3.64 -0.25 0.17", "O 116 (InGaZn2) 3.66 0.03 -0.71", "O 118 (GaZn2) 3.66 -0.18 0.08", "Zn 27 (4 O) 3.82 0.94 0.27", "Ga 22 (4 O) 3.85 0.06 0.29", "O 82 (In3Zn) 3.90 -0.05 0.26", "In 2 (6 O) 3.97 -0.39 -0.29"]}, "initial-state_shifts_in_r²SCAN_of_the_cell's_83_O_other_than_a_hydroxyl's": {"mean_change_from_the_perfect_film_of_the_11_within_4_Å_eV": 0.09, "greatest_eV": {"here": 1.39, "at_the_same_sites_in_the_perfect_film": 1.42}, "number_over_+0.8_eV": {"here": 3, "at_the_same_sites_in_the_perfect_film": 3}}, "rough_addition_to_the_shifts_beside_the_defect_if_it_were_alone,_with_no_background_or_free_carriers,_as_a_point_charge_in_the_film's_calculated_static_permittivity_eV": -0.23, "mean_seconds_for_one_hole_on_16_vCPUs,_with_the_last_two_starting_from_r²SCAN's_orbitals": {"the start in PBEsol": 177, "r²SCAN": 321, "LAK": 379, "HSE06": 2230}, "run_times": ["r²SCAN ground state, with core levels and field gradients, in VASP, 2 runs (156 to 157 atoms): 512 to 666 s each on 16 vCPUs (AMD EPYC, Intel Xeon).", "single points with a core hole in r²SCAN, then LAK, then HSE06, in VASP, 3 runs (157 atoms): 2,777 to 3,279 s each on 16 vCPUs (AMD EPYC).", "LAK ground state, with core levels and field gradients, in VASP (157 atoms): 809 s on 16 vCPUs (AMD EPYC).", "HSE06 ground state, with core levels and field gradients, in VASP (157 atoms): 3,036 s on 16 vCPUs (Intel Xeon)."]}